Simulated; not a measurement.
{"step": "Ti(CH3)2* + H* → Ti(CH3)* + CH4*", "face": "C49-TiSi₂(021)", "about": "Part of a network of reactions for the thermal atomic layer deposition of TiSi2 on itself. The slab was cut from the crystal at rev-vdW-DF2's lattice (a = 3.537, b = 13.585, c = 3.572 Å), and is 8.6 Å thick, with its lowest 56% of atoms held and Si outermost. In rev-vdW-DF2 it had the lowest surface energy, by only 0.1%, of 34 endings of 9 low-index faces that aren't polar, each in its smallest cell, at chemical potentials midway between those of the film's equilibria with its two neighbouring solids. In rev-vdW-DF2's tests of this slab with Cl, CO and an adatom, a finer k-mesh than the energies' moved an energy of adsorption by up to 0.010 eV (0.7%), a wider cell (where the site was the same) by 0.01 eV (0.8%), and more held layers by 0.04 eV (3.3%), where the percentages are of those energies' mean size. By rev-vdW-DF2's static energies this ending would take up more Si even at the film's Si-poor limit, so a lone fragment here binds to a face that would probably be partly covered. The solid TiSi2 of a cycle's reactions is the usual form, against which this one's static energy is -0.015 eV an atom in rev-vdW-DF2. The film is taken to be this form of the crystal, though it may grow in another, or be amorphous.", "method": "Plane-wave PAW DFT in our DFT code. rev-vdW-DF2 made the structures and vibrations, from starts that learned potentials proposed, and r²SCAN+rVV10, optB88-vdW and RPBE are single points on those structures. optB88-vdW is close kin to rev-vdW-DF2, so their agreement shows little, and RPBE has no dispersion, so it binds large fragments too weakly. A star marks what is adsorbed. Each fragment is alone in its cell on a clean face, where a film that grows is crowded and rough. Energies are electronic, with no zero-point energy unless they say so. The slab is Ti30Si60, with its lowest 50 atoms held, in a cell of 1.36 nm² by 25 Å, with a dipole correction. Its k-mesh is 2×2 shifted for structures and 3×3 for energies, which are extrapolated from a Gaussian smearing of 0.2 eV. Each energy had a search for lower electronic states. rev-vdW-DF2's also tested for a magnet, and the other methods have spin only where it found one. Wavenumbers are with the slab held still, so by the reduced mass the stretch of a bond to one of its atoms is too low, by up to about half where that atom is much the lighter. Reactants and products are each at their lowest found, and apart, from runs that aren't among those timed here. Atoms count as bonded within 1.22 times the sum of their covalent radii plus 0.1 Å, and hollows of different stacking aren't told apart.", "search": "The learned potential PET-MAD began 18 scans and 40 guesses with the bonds half made, and refined the lowest, which it also tried at 24 other places. Another learned potential climbed from 32 copies of the lowest tops. A second search began from a low pose of Ti(CH3)2* that DFT had relaxed. DFT tried 3 of the lowest paths, and a lower one may exist. Moves between sites and conformers are taken to be faster than the step. One calculator jumped between all these structures, which is the likely cause of any warning on its trajectory's energy.", "known_errors": ["Against 15 barriers of small molecules on Ru, Rh, Ir and NiAl, derived from measurements (three are those of functionals that match molecular beams, one of them RPBE), the mean absolute error was 0.41 eV (46% of the mean size) in rev-vdW-DF2, 0.50 (55%) in r²SCAN+rVV10, 0.35 (39%) in optB88-vdW and 0.16 (18%) in RPBE. On average rev-vdW-DF2 put the 7 from the gas 0.56 eV (77%) too low, the 5 splittings on the surface 0.29 eV (31%) too low and the 3 recombinations 0.28 eV (22%) too high. In rev-vdW-DF2, 29 differences between them of over 0.2 eV (0.87 on average) were 58% off, and 86% had the right sign. So rev-vdW-DF2 missed our pass mark (0.2 eV and 25%, with differences under 50% off and 85% right in sign). RPBE met it. Trends between faces are barely tested. No measured case had a halogen, a precursor or a large ligand, or was on Mo or a silicide.", "In all 26 whole reactions that were checked against tabulated enthalpies (of metal halides, carbonyls and RuO₄), all four methods put the way from the gaseous precursor to the film too far uphill, by a mean 1.6 to 1.9 eV a molecule (47% to 57% of the mean size). Their spread doesn't show this error, and how it's shared among the steps is unknown.", "A random 162 steps were searched again on PET-MAD alone, about three times as hard and from another seed. In rev-vdW-DF2 its top was over 0.1 eV lower (about 14% of a typical barrier) in 24, and that much higher in 11. Only 10 of the lower ones were converged saddles that lead to the products, and those were at most 0.5 eV lower.", "As a test of the program alone, VASP made r²SCAN+rVV10 single points on the same structures for 1099 steps of smaller fragments without spin. Its barriers differed from our DFT code's by a mean 0.004 eV (0.6% of their mean size), and by at most 0.03."], "outcome": "The top is a saddle that was converged on DFT's forces, with a negative curvature along its mode. DFT relaxations from its two sides gave the structures before and after it. Those could stop at 0.05 eV/Å, so either may be a shelf and no true minimum.", "top_above_the_reactants_eV": {"rev-vdW-DF2": 1.11, "r²SCAN+rVV10": 1.25, "optB88-vdW": 1.12, "RPBE": 1.09, "range": "0.16 eV, 14% of their mean size (0.14 eV without RPBE)"}, "reaction_energy_eV": {"rev-vdW-DF2": -0.11, "r²SCAN+rVV10": 0.03, "optB88-vdW": -0.17, "RPBE": -0.48, "range": "0.51 eV, 258% of their mean size (0.20 eV without RPBE)", "signs": "too near zero to tell"}, "rates": {"about": "By transition-state theory, at kT/h over the highest in free energy of the top and the two sides, with no tunnelling, diffusion or count of equivalent paths. Where two fragments meet, a constant is per site, and is to be multiplied by both coverages. The adsorbate's atoms vibrate harmonically on a rigid slab, with imaginary modes and those under 50 cm⁻¹ raised to that, which understates the entropy of what is loosely bound.", "°C": [200, 300, 400], "forward": {"rev-vdW-DF2_zero_point_change_to_the_top_eV": -0.07, "rev-vdW-DF2_prefactor_over_the_top_at_300_°C_per_s": "3.2e+13", "log10_rate_constant_per_s": {"rev-vdW-DF2": [2.3, 4.4, 5.8], "r²SCAN+rVV10": [0.8, 3.1, 4.7], "optB88-vdW": [2.2, 4.3, 5.7], "RPBE": [2.5, 4.5, 5.9], "range": [1.7, 1.4, 1.2], "range_without_RPBE": [1.5, 1.3, 1.1]}}, "backward": {"rev-vdW-DF2_zero_point_change_to_the_top_eV": -0.15, "rev-vdW-DF2_prefactor_over_the_top_at_300_°C_per_s": "5.3e+10", "log10_rate_constant_per_s": {"rev-vdW-DF2": [-0.6, 1.3, 2.7], "r²SCAN+rVV10": [-0.7, 1.3, 2.7], "optB88-vdW": [-1.4, 0.7, 2.2], "RPBE": [-4.4, -1.8, 0.1], "range": [3.8, 3.1, 2.6], "range_without_RPBE": [0.8, 0.6, 0.5]}}}, "in_rev-vdW-DF2": {"apart": {"Ti(CH3)2*": "Ti to 4 Si and 2 Ti; C to 1 Si (×2)", "H*": "H to 1 Si", "Ti(CH3)*": "Ti to 4 Si and 2 Ti; C to 1 Si", "CH4*": "no bond to the slab"}, "along_the_path": {"before": {"eV_against_the_top_on_the_structures_mesh": -0.41, "parting_Ti1–C2_Å": 2.13, "forming_C2–H10_Å": 2.64, "bonded": "Ti to 3 Si and 2 Ti; C to 1 Ti; H to 1 Si and 1 Ti"}, "top": {"eV_against_the_top_on_the_structures_mesh": 0.0, "parting_Ti1–C2_Å": 2.24, "forming_C2–H10_Å": 1.69, "bonded": "Ti to 3 Si and 2 Ti; C to 1 Ti; H to 1 Si"}, "after": {"eV_against_the_top_on_the_structures_mesh": -0.92, "parting_Ti1–C2_Å": 2.99, "forming_C2–H10_Å": 1.11, "bonded": "Ti to 3 Si and 2 Ti; C to 1 Ti"}}, "at_the_top": {"bonds_to_the_slab_Å": {"Ti1–Si(s)": [2.45, 2.53, 2.65], "Ti1–Ti(s)": [2.86, 3.07], "C6–Ti(s)": [2.6], "H10–Si(s)": [1.69]}, "own_bonds_Å": {"Ti1–C2": 2.24, "Ti1–C6": 2.13, "Ti1–H10": 1.84}, "bader_charge_e": 0.13, "bader_charges_e": {"Ti1": 1.33, "C2": -0.37, "C6": -0.54}, "work_function_eV": {"clean": 4.95, "with_it": 4.5}, "d_band_centre_of_the_bonded_atoms_when_clean_eV": 1.01, "largest_move_of_a_slab_atom_Å": 0.32, "wavenumbers_cm-1": "590i 55 82 136 155 189 198 224 258 272 353 387 411 480 582 706 916 1113 1129 1336 1352 1371 1398 1491 2766 2911 2917 2995 3035 3048", "structure_Å": "Ti1 0.00 0.00 0.77; C2 -1.11 -0.58 2.62; H3 -0.90 0.30 3.27; H4 -0.45 -1.42 2.90; H5 -2.15 -0.89 2.79; C6 1.94 0.03 1.66; H7 3.00 0.25 1.74; H8 1.78 -0.95 2.15; H9 1.44 0.83 2.27; H10 -1.79 0.04 1.21; Si(s) -0.21 -0.14 -1.87; Ti(s) -0.38 2.42 -1.08; Ti(s) 2.31 0.06 -0.91; Si(s) -2.21 0.46 -0.38; Si(s) 0.51 -2.13 -0.32"}}, "notes_on_the_results": {"doubts": ["Ti(CH3)2* is 0.12 eV higher in rev-vdW-DF2 in the lowest pose found with no bond past the usual limit."]}, "run_times": ["a search for a fragment's poses with the learned potential PET-MAD (99 atoms): 688 s on 16 vCPUs (Intel Xeon).", "a search for a step's saddles with the learned potential PET-MAD, 2 runs (100 atoms): 1,855 to 2,374 s each on 16 vCPUs (AMD EPYC).", "rev-vdW-DF2 search for a saddle and its ends in our DFT code, with the learned potential PET-MAD choosing the steps, 3 runs (100 atoms): 1,320 to 4,945 s each on 16 vCPUs (AMD EPYC, Intel Xeon).", "rev-vdW-DF2 relaxation of a slab in our DFT code (90 atoms): 52 s on 16 vCPUs (Intel Xeon).", "rev-vdW-DF2 single point on a slab in our DFT code, with a search for lower electronic states, 3 runs (90 to 100 atoms): 31 to 283 s each on 16 vCPUs (AMD EPYC, Intel Xeon).", "r²SCAN+rVV10 single point on a slab in our DFT code, with a search for lower electronic states, 2 runs (90 to 100 atoms): 119 to 372 s each on 16 vCPUs (AMD EPYC, Intel Xeon).", "optB88-vdW single point on a slab in our DFT code, with a search for lower electronic states, 2 runs (90 to 100 atoms): 33 to 154 s each on 16 vCPUs (AMD EPYC, Intel Xeon).", "RPBE single point on a slab in our DFT code, with a search for lower electronic states, 2 runs (90 to 100 atoms): 44 to 58 s each on 16 vCPUs (AMD EPYC).", "searches for saddles and their ends with a learned potential, and not DFT (100 atoms): 43 s on one shared H100.", "rev-vdW-DF2 force constants of an adsorbate by finite differences in our DFT code, 2 runs (100 atoms): 1,066 to 1,298 s each on 16 vCPUs (AMD EPYC, Intel Xeon)."]}